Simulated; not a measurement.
{"material": "amorphous SiO₂/largely crystalline HfO₂ with an oxide layer of 50% In and 50% Mo", "family": "dipole layers between amorphous silica and largely crystalline hafnia", "design": {"dopant": "Mo", "codopant": "In", "share": 50}, "added_cations_1e14_per_cm2": {"In": 3.63, "Mo": 3.63}, "method": "Learned potentials made this structure. NEP89 quenched the two films, and PET-MAD relaxed them, and then, with every mass set to 25 u, melted the middle of the stack at 5000 K, held it at 3200 K for 4.5 ps, cooled it to 1400 K in 9 ps and then to 100 K, and relaxed it. r²SCAN at 500 eV (PAW, Γ point, dipole correction) then relaxed it for up to 12 steps, towards 0.12 eV/Å. Atoms tagged 0 stayed where the potentials put them, and those tagged 2 moved as one body. The undoped stacks' and crystalline oxides' values were calculated beforehand in the DFT code, with the same PAW files. A threshold shift is the vacuum step of a blank, which is the same stack with a layer of HfO₂, less this stack's.", "check_against_measurements": "This method missed its check: for six elements, differences between mean shifts were 0.32 V off, where 0.25 was allowed and predicting no change gives 0.44. That supports a large change's direction, and not its size. The other quantities are unchecked. No measured shift was compared for In. No measured shift was compared for Mo.", "limits": "There is no silicon channel, gate metal or fixed charge, and the layer was put at the interface by hand. The potentials have no explicit long-range electrostatics. PET-MAD's energies favour large dipoles more than r²SCAN's do, so it probably exaggerates differences between layers. The slab's free faces can set its gap. The melt's height is fixed by an assumed volume for each oxide, which the added thickness mostly repeats.", "note": "This is one small glass. Its step scatters from glass to glass by 0.6 to 1.2 V, depending on the layer, so only the mean of many is a prediction. A state's shares are as the DFT code divides it among the atoms, and another division would give other shares.", "zero_of_the_shifts": "The blank only adds HfO₂ to HfO₂, which should shift nothing, yet its vacuum step lies 0.26 ± 0.05 V from that of the stack with no layer, for an unknown cause. So the zero of these shifts is unsure by about that much, and those from the blank were mostly more negative than the measured ones. This layer's mean shift is negative from the blank and positive from the stack with no layer, so the calculation doesn't show which way it moves a threshold.", "threshold_shift_of_all_cells_V": {"mean": -0.236, "standard_error": 0.079, "cells": 126, "mean_from_the_stack_with_no_layer": 0.022}, "r2SCAN": {"vacuum_step_hafnia_less_silica_eV": -1.127, "slab_gap_eV": 2.325, "highest_filled_state_shares": {"Si": 0.0, "O": 0.95, "Hf": 0.04, "In": 0.01, "Mo": 0.0}, "lowest_empty_state_shares": {"Si": 0.0, "O": 0.38, "Hf": 0.04, "In": 0.0, "Mo": 0.57}, "threshold_shift_V": -0.478, "largest_force_left_eV_per_angstrom": 0.097, "dopants": {"In": {"effective_coordination_number": 4.61, "oxygen_bond_angstrom": 2.118, "share_of_its_oxygens_on_Si": 0.27, "share_of_its_oxygens_on_Hf": 0.73}, "Mo": {"effective_coordination_number": 4.14, "oxygen_bond_angstrom": 1.819, "share_of_its_oxygens_on_Si": 0.25, "share_of_its_oxygens_on_Hf": 0.65}}, "Si_O_Si_bridges": 43, "oxygens_on_one_Si": 10, "O_O_bonds": 0}, "structure_from_the_learned_potentials": {"cell_angstrom": [10.5, 10.5, 30.0], "elements": "Si Si O O Si O O Si O Si Si Si O O O O Si Si O O O O Si O O O O O Si O Si O O O O O Si O Si O Si O O O O O O O O O Si O Si Si Si Si O Si O O O O O Si Si O O O O O O Si O Hf O Hf O O O O O O O O O Hf O Hf Hf O O O O O O Hf Hf O Hf Hf O O O O O O Hf Hf O Hf Hf Hf O O Hf O Hf O O Hf O Hf O O Hf Hf O Hf O O O O O O Hf O O O O Hf O Hf O O In Mo O In O O O O O O O O O Mo O In O O Mo O O In Mo O O O", "tags": "01100001000110100010110101011010010101101011100000010111000111101101010122212111112121121221121211112112222111212221222222221211222111221122111111111111111111111111111111", "positions_angstrom": [[4.136, 7.156, 6.352], [7.487, 9.214, 12.794], [7.464, 1.984, 10.682], [8.192, 3.64, 8.671], [0.783, 10.255, 6.004], [3.46, 0.611, 9.036], [5.888, 6.121, 8.571], [3.915, 6.546, 11.571], [10.328, 5.417, 7.949], [1.398, 2.364, 6.498], [1.23, 7.497, 5.923], [5.506, 7.082, 14.039], [8.793, 9.751, 13.649], [1.045, 3.868, 6.074], [1.839, 3.782, 9.355], [9.166, 0.664, 8.869], [3.33, 0.616, 7.429], [4.938, 7.411, 8.968], [5.025, 6.339, 12.701], [4.761, 0.127, 6.89], [5.471, 2.291, 12.531], [7.945, 2.191, 13.257], [5.347, 4.935, 7.549], [3.439, 0.691, 11.985], [4.253, 4.158, 8.458], [4.128, 7.724, 14.7], [7.31, 9.97, 7.105], [1.232, 6.373, 9.944], [9.563, 8.291, 11.009], [4.71, 5.647, 6.233], [8.618, 2.234, 9.573], [0.608, 2.029, 7.879], [0.932, 1.259, 5.369], [1.505, 1.344, 10.332], [3.703, 7.352, 7.911], [3.683, 5.157, 10.812], [5.804, 9.42, 7.174], [3.838, 2.652, 10.534], [8.864, 2.545, 14.526], [8.168, 1.87, 6.724], [0.852, 2.508, 9.432], [9.794, 10.191, 6.601], [6.707, 0.027, 12.268], [4.347, 0.973, 14.552], [2.498, 7.065, 12.137], [0.265, 6.257, 5.48], [1.03, 7.616, 7.553], [5.348, 8.243, 6.105], [2.071, 10.156, 7.022], [5.714, 8.797, 8.677], [7.937, 3.423, 7.097], [9.978, 2.799, 10.213], [8.584, 0.428, 7.348], [3.098, 1.223, 10.476], [3.386, 3.994, 9.777], [1.146, 6.32, 11.582], [6.418, 3.913, 6.92], [10.377, 4.962, 6.387], [2.784, 7.264, 5.495], [4.497, 7.58, 10.49], [8.023, 8.389, 11.495], [9.819, 1.206, 14.772], [6.074, 6.0, 15.054], [0.256, 6.779, 8.718], [4.064, 1.728, 13.105], [6.546, 8.276, 13.692], [2.973, 2.084, 6.799], [9.66, 7.779, 9.455], [0.846, 8.879, 5.153], [1.081, 4.849, 12.151], [8.918, 4.305, 6.142], [6.894, 1.629, 12.175], [3.569, 0.085, 24.783], [10.189, 7.083, 23.319], [6.055, 1.834, 23.019], [5.742, 5.149, 16.813], [6.053, 5.333, 23.026], [10.427, 6.129, 17.722], [8.346, 2.991, 16.013], [4.962, 3.592, 21.049], [8.553, 0.772, 17.781], [9.605, 8.264, 15.692], [0.804, 8.832, 23.027], [2.878, 9.855, 16.189], [0.801, 5.334, 23.033], [8.971, 10.157, 15.914], [6.285, 1.785, 19.314], [2.276, 1.834, 24.411], [4.746, 7.337, 19.457], [8.817, 3.582, 24.788], [8.778, 1.839, 22.824], [8.139, 7.207, 20.585], [5.242, 10.358, 21.256], [3.531, 1.84, 22.827], [2.466, 1.98, 16.667], [10.188, 3.583, 23.316], [9.686, 10.393, 19.22], [8.282, 10.265, 20.528], [6.981, 1.787, 17.095], [5.026, 0.169, 19.402], [6.054, 8.832, 23.024], [2.212, 4.968, 19.129], [3.782, 4.214, 16.571], [3.529, 8.831, 22.831], [3.567, 3.583, 24.786], [8.775, 5.332, 22.831], [2.275, 5.332, 24.416], [1.899, 5.484, 21.024], [7.716, 3.999, 20.51], [7.115, 8.754, 21.108], [2.275, 8.832, 24.414], [2.079, 0.283, 17.925], [8.818, 0.086, 24.778], [8.816, 7.083, 24.789], [7.524, 8.832, 24.412], [5.677, 5.471, 19.1], [10.192, 0.084, 23.311], [6.376, 3.582, 24.837], [3.526, 5.332, 22.829], [7.526, 1.834, 24.408], [3.566, 7.082, 24.784], [4.942, 0.084, 23.313], [6.378, 0.085, 24.837], [1.126, 3.582, 24.843], [2.247, 5.396, 17.233], [7.524, 5.332, 24.414], [6.576, 3.643, 17.881], [1.613, 1.754, 20.825], [1.129, 0.084, 24.837], [1.126, 7.085, 24.847], [6.376, 7.084, 24.84], [9.657, 3.921, 14.178], [6.112, 8.874, 19.272], [5.467, 7.285, 21.269], [4.938, 3.583, 23.312], [8.778, 8.829, 22.829], [9.123, 8.645, 18.292], [0.532, 6.926, 21.204], [0.804, 1.835, 23.024], [4.939, 7.081, 23.313], [4.876, 1.243, 17.238], [0.315, 8.133, 17.197], [2.996, 7.189, 20.394], [1.057, 3.61, 21.206], [1.674, 8.694, 20.964], [0.003, 0.172, 13.032], [7.21, 0.494, 15.615], [1.228, 3.733, 13.805], [4.374, 6.686, 17.393], [1.229, 9.831, 13.787], [0.614, 1.784, 12.748], [7.794, 5.78, 17.066], [5.685, 3.139, 15.661], [3.14, 1.045, 19.662], [0.33, 10.262, 16.942], [3.164, 2.913, 13.835], [1.077, 9.22, 19.008], [6.222, 3.697, 19.804], [3.7, 9.249, 18.477], [9.48, 4.905, 16.163], [2.121, 7.346, 16.712], [10.357, 7.244, 11.957], [3.951, 8.46, 16.394], [10.204, 9.794, 11.384], [0.673, 1.455, 19.074], [8.537, 6.648, 18.759], [4.09, 2.248, 15.909], [1.072, 4.568, 15.807], [5.546, 8.996, 16.543], [0.556, 0.056, 21.228]]}, "structure_after_r2SCAN": {"cell_angstrom": [10.5, 10.5, 30.0], "elements": "Si Si O O Si O O Si O Si Si Si O O O O Si Si O O O O Si O O O O O Si O Si O O O O O Si O Si O Si O O O O O O O O O Si O Si Si Si Si O Si O O O O O Si Si O O O O O O Si O Hf O Hf O O O O O O O O O Hf O Hf Hf O O O O O O Hf Hf O Hf Hf O O O O O O Hf Hf O Hf Hf Hf O O Hf O Hf O O Hf O Hf O O Hf Hf O Hf O O O O O O Hf O O O O Hf O Hf O O In Mo O In O O O O O O O O O Mo O In O O Mo O O In Mo O O O", "tags": "01100001000110100010110101011010010101101011100000010111000111101101010122212111112121121221121211112112222111212221222222221211222111221122111111111111111111111111111111", "positions_angstrom": [[4.136, 7.156, 6.352], [7.523, 8.966, 12.824], [7.472, 1.853, 10.672], [8.192, 3.64, 8.671], [0.783, 10.255, 6.004], [3.46, 0.611, 9.036], [5.888, 6.121, 8.571], [3.959, 6.494, 11.572], [10.328, 5.417, 7.949], [1.398, 2.364, 6.498], [1.23, 7.497, 5.923], [5.629, 6.758, 14.053], [8.887, 9.462, 13.612], [1.045, 3.868, 6.074], [1.849, 3.757, 9.358], [9.166, 0.664, 8.869], [3.33, 0.616, 7.429], [4.938, 7.411, 8.968], [5.117, 6.201, 12.636], [4.761, 0.127, 6.89], [5.547, 2.059, 12.561], [8.076, 1.85, 13.211], [5.347, 4.935, 7.549], [3.475, 0.561, 11.925], [4.253, 4.158, 8.458], [4.252, 7.348, 14.753], [7.31, 9.97, 7.105], [1.252, 6.368, 9.934], [9.545, 8.15, 11.007], [4.71, 5.647, 6.233], [8.614, 2.211, 9.574], [0.608, 2.029, 7.879], [0.932, 1.259, 5.369], [1.509, 1.334, 10.332], [3.703, 7.352, 7.911], [3.688, 5.131, 10.791], [5.804, 9.42, 7.174], [3.841, 2.628, 10.564], [8.946, 2.208, 14.51], [8.168, 1.87, 6.724], [0.849, 2.496, 9.436], [9.794, 10.191, 6.601], [6.755, -0.218, 12.271], [4.342, 0.655, 14.497], [2.537, 6.979, 12.161], [0.265, 6.257, 5.48], [1.03, 7.616, 7.553], [5.348, 8.243, 6.105], [2.071, 10.156, 7.022], [5.714, 8.797, 8.677], [7.937, 3.423, 7.097], [9.972, 2.784, 10.214], [8.584, 0.428, 7.348], [3.102, 1.197, 10.476], [3.397, 3.96, 9.778], [1.189, 6.242, 11.574], [6.418, 3.913, 6.92], [10.377, 4.962, 6.387], [2.784, 7.264, 5.495], [4.502, 7.557, 10.495], [8.011, 8.154, 11.502], [9.931, 0.89, 14.753], [6.151, 5.588, 15.003], [0.256, 6.779, 8.718], [4.118, 1.512, 13.103], [6.654, 7.998, 13.774], [2.973, 2.084, 6.799], [9.621, 7.708, 9.441], [0.846, 8.879, 5.153], [1.115, 4.76, 12.133], [8.918, 4.305, 6.142], [6.95, 1.388, 12.156], [3.635, -0.587, 24.776], [10.255, 6.41, 23.313], [6.121, 1.161, 23.013], [5.862, 4.662, 16.773], [6.118, 4.66, 23.02], [10.515, 5.653, 17.666], [8.426, 2.597, 16.003], [4.983, 2.961, 21.036], [8.596, 0.227, 17.759], [9.619, 7.857, 15.68], [0.87, 8.159, 23.02], [2.964, 9.402, 16.234], [0.867, 4.661, 23.026], [9.078, 9.779, 15.84], [6.357, 1.226, 19.273], [2.342, 1.161, 24.405], [4.81, 6.744, 19.464], [8.883, 2.909, 24.781], [8.844, 1.166, 22.817], [8.19, 6.543, 20.613], [5.335, 9.718, 21.245], [3.597, 1.168, 22.821], [2.531, 1.532, 16.714], [10.254, 2.91, 23.31], [9.741, 9.854, 19.222], [8.349, 9.643, 20.531], [7.062, 1.33, 17.074], [5.16, -0.441, 19.402], [6.12, 8.16, 23.017], [2.187, 4.42, 19.085], [3.854, 3.741, 16.626], [3.595, 8.158, 22.824], [3.633, 2.91, 24.779], [8.841, 4.66, 22.824], [2.341, 4.659, 24.409], [1.958, 4.848, 21.005], [7.726, 3.422, 20.542], [7.196, 8.109, 21.121], [2.34, 8.159, 24.408], [2.171, -0.191, 17.956], [8.883, -0.587, 24.771], [8.882, 6.41, 24.783], [7.59, 8.159, 24.405], [5.632, 4.86, 19.091], [10.258, -0.589, 23.304], [6.442, 2.909, 24.83], [3.592, 4.66, 22.823], [7.592, 1.161, 24.401], [3.632, 6.41, 24.778], [5.008, -0.589, 23.306], [6.444, -0.588, 24.831], [1.192, 2.909, 24.837], [2.315, 4.941, 17.212], [7.59, 4.659, 24.408], [6.737, 3.17, 17.895], [1.745, 1.101, 20.892], [1.195, -0.589, 24.831], [1.192, 6.412, 24.84], [6.442, 6.411, 24.833], [9.701, 3.606, 14.149], [6.22, 8.245, 19.271], [5.538, 6.647, 21.261], [5.004, 2.91, 23.305], [8.844, 8.156, 22.822], [9.283, 8.071, 18.378], [0.565, 6.266, 21.175], [0.87, 1.162, 23.017], [5.004, 6.408, 23.307], [4.953, 0.796, 17.193], [0.397, 7.692, 17.142], [3.051, 6.562, 20.394], [1.194, 2.952, 21.213], [1.689, 8.042, 20.904], [0.056, -0.03, 12.974], [7.319, 0.135, 15.529], [1.296, 3.522, 13.703], [4.504, 6.22, 17.352], [1.295, 9.578, 13.64], [0.672, 1.59, 12.723], [7.852, 5.36, 17.059], [5.751, 2.731, 15.66], [3.266, 0.465, 19.671], [0.395, 9.802, 16.929], [3.221, 2.679, 13.826], [1.192, 8.699, 18.955], [6.254, 3.122, 19.798], [3.803, 8.676, 18.513], [9.544, 4.556, 16.088], [2.214, 6.892, 16.725], [10.382, 7.138, 11.953], [4.072, 8.03, 16.457], [10.161, 9.669, 11.316], [0.768, 0.887, 19.141], [8.696, 6.094, 18.787], [4.136, 1.844, 15.94], [1.164, 4.216, 15.726], [5.644, 8.644, 16.612], [0.628, -0.6, 21.224]]}, "run_times": ["melt and quench of 2 cells with the learned potential PET-MAD, 64 runs (170 atoms): 1,964 to 9,350 s each on 4 vCPUs (AMD EPYC, Intel Xeon).", "r²SCAN relaxation, 128 runs (170 atoms): 116 to 1,309 s each on 16 vCPUs (AMD EPYC, Intel Xeon).", "HSE06 single point, 4 runs (170 atoms): 805 to 995 s each on 16 vCPUs (Intel Xeon)."]}